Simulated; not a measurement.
{"formula": "Ba2Eu2BiAsO", "space_group": "I4mm", "property": "orbital make-up of the electronic states", "method": {"name": "r²SCAN+rVV10, with Löwdin's projections of the states", "program": "our DFT code", "known_error": "In our tests on 61 crystals, our DFT code and VASP agreed within 0.05 eV on a centre and 1 point on a share nine times in ten, but another choice of orbitals often changes a share by 10 to 60% of itself, and typically moves a centre by 0.1 eV, or by 0.3 for an early metal's d and 0.7 for a metal's p."}, "notes": ["Our DFT code projects the states on free atoms' orbitals, made orthogonal by Löwdin's method, and our own script averages over energy, so counts and shares are approximate.", "A shell's centre is the mean energy of the middle 80% of its filled states, over all its element's atoms, and its marks are the means around their 10% and 90% points. Its count includes its share of the bonds, so a formally empty shell has one too.", "What a shell has below the lowest energy that is counted, as in the 2s bands of N, O and F, is left out, so its count can be short.", "Energies are from the Fermi level, and states are counted down to −12 eV, or −17 for Ba 5p, Bi 6s and As 4s. A shell may have gaps between its marks, so its centre is a mean and needn't be a level. Weight in a distant band can pull a mark far out, and the centre too.", "Densities of states are of both spins, and are converged to about 5%, except beside narrow peaks and in dips. Those at the Fermi level are averaged over about 0.1 eV, so beside a steep edge they take in its tail.", "The rest of the states lies in shells that aren't named, such as most elements' outer s, or in no orbital, as between the atoms. Most metals' empty p shells aren't projected on, so their neighbours' counts and shares take in part of that weight.", "The empty d shell of Ba is projected on for the shares, and not for the counts.", "The d shells of Ba and Eu are wide enough to take in part of the neighbours' states, so their weight in the filled states and at the Fermi level can be too high.", "These states are calculated without spin–orbit coupling, which would split Ba 5p, Bi 6p and Eu 4f.", "The remaining notes are on the crystal's structure and ground state.", "r²SCAN can make the volume of a compound of divalent Eu 5% too small."], "caution": "Some of these results are doubtful; see the notes after them.", "values": {"filled_shells": {"Ba 5p": {"electrons_per_atom": 5.9, "centre_eV": -14.41, "lower_mark_eV": -14.6, "upper_mark_eV": -14.1}, "Eu 5d": {"electrons_per_atom": 1.3, "centre_eV": -3.41, "lower_mark_eV": -8.8, "upper_mark_eV": -1.2}, "Eu 4f": {"electrons_per_atom": 6.9, "centre_eV": -0.32, "lower_mark_eV": -0.4, "upper_mark_eV": -0.2}, "Bi 6s": {"electrons_per_atom": 1.7, "centre_eV": -10.66, "lower_mark_eV": -11.0, "upper_mark_eV": -10.4}, "Bi 6p": {"electrons_per_atom": 4.4, "centre_eV": -2.15, "lower_mark_eV": -3.0, "upper_mark_eV": -1.6}, "As 4s": {"electrons_per_atom": 1.6, "centre_eV": -10.3, "lower_mark_eV": -10.4, "upper_mark_eV": -10.2}, "As 4p": {"electrons_per_atom": 4.4, "centre_eV": -2.31, "lower_mark_eV": -3.0, "upper_mark_eV": -1.7}, "O 2p": {"electrons_per_atom": 4.9, "centre_eV": -4.45, "lower_mark_eV": -5.1, "upper_mark_eV": -3.7}}, "states_at_the_fermi_level_per_eV_per_atom": 0.11, "mean_states_per_eV_per_atom_in_ranges_from_the_fermi_level": {"−1.5 to 0 eV": 1.38, "−0.3 to 0 eV": 3.03, "0 to 0.3 eV": 0.084, "0 to 1.5 eV": 0.55}, "shares_at_the_fermi_level_percent": {"Eu 4f": 78, "Ba 5d": 11, "Eu 5d": 7, "O 2p": 2, "Bi 6p": 1, "As 4p": 1, "the rest": 1}, "states_at_the_fermi_level_per_eV_per_atom_of_its_element": {"Ba 5d": 0.044, "Eu 5d": 0.029, "Eu 4f": 0.31, "Bi 6s": 0.0, "Bi 6p": 0.006, "As 4s": 0.0, "As 4p": 0.006, "O 2p": 0.012}}, "structure": {"cell": {"a": 4.92, "c": 17.592}, "sites": [["Ba", "2a", 0, 0, 0], ["Ba", "2a", 0, 0, 0.3428], ["Eu", "4b", 0, 0.5, 0.1594], ["Bi", "2a", 0, 0, 0.7957], ["As", "2a", 0, 0, 0.54], ["O", "2a", 0, 0, 0.1553]], "relaxed_in": "r²SCAN+rVV10", "starting_structure": "a calculated one from the Open Quantum Materials Database"}, "ground_state": {"method": "r²SCAN+rVV10", "program": "our DFT code", "energy_above_hull_meV_per_atom": 9, "magnetic_order": "ferromagnetic", "kind_of_order_is_decided_in_this_method": false}, "notes_on_the_results": {"notes": ["Averaged over about 0.1 eV, the curve that gives the ranges' means has 0.236 at its own Fermi level, so the figures at the Fermi level depend much on how the states are smeared and sampled.", "Within 1.5 eV of the Fermi level the density of states, per eV and atom and averaged over about 0.1 eV, is highest (6.35) at −0.30 eV. It stays above half of that from −0.47 to −0.18 eV. Unaveraged, it is under 0.002, as in a gap or a very light band, from about −1.02 to −0.52 eV.", "The remaining notes are on the crystal's structure and ground state.", "The magnetic order is undecided, since the lowest states are too close to rank with confidence.", "r²SCAN puts europium's filled 4f states too high, which often closes a gap, and then makes its magnetic order unreliable. In that functional the crystal's electrons nearly fill whole bands, so the real one may well be a semiconductor.", "Spin–orbit coupling takes the ground state's density of states at the Fermi level from 0.11 to 0.76 per eV per atom. So large a change may come from a sharp peak, and is then unreliable.", "r²SCAN+rVV10 can choose the wrong magnetic order in a metal."]}, "run_times": {"this_property": ["Our DFT code, r²SCAN+rVV10 single point with density of states, 2 runs (7 atoms, 8×8×8 k-mesh, 14×14×14 k-mesh for the density of states, spin-polarised): 2.9 to 3.4 min each on 16 vCPUs (Intel Xeon).", "Of these, the runs added for the analysis of the shells (methods run: r²SCAN+rVV10) used 46 vCPU-minutes.", "Of these, the runs added for the analysis of the Fermi level (methods run: r²SCAN+rVV10) used 54 vCPU-minutes.", "A calculation may also rest on runs that weren't added for it."]}}